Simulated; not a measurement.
{"formula": "La4FeOS6", "space_group": "P6_3mc", "property": "electric field gradients and quadrupole couplings", "method": {"name": "r²SCAN", "program": "dft", "known_error": "In our tests on 74 crystals, none a known magnet or with a U, 83 quadrupole couplings lay typically 10% from the measured ones, but small ones can be far off, and in four salts with nearly degenerate d orbitals Fe's Mössbauer splittings were mostly 1.6 to 3 times too large."}, "notes": ["The gradients are for atoms at rest. Vzz is the tensor's principal value of largest size. A coupling is the size of eQVzz/h, for the isotope's tabulated quadrupole moment Q (Stone, IAEA, INDC(NDS)-0833, 2021). A site's number counts its element's sites in the structure's order.", "The remaining notes are on the crystal's structure and ground state.", "r²SCAN can choose the wrong magnetic order, or give one to a crystal that really has none."], "caution": "The crystal's structure or ground state is in some doubt; see the notes after the results.", "structure": {"cell": {"a": 9.49, "c": 6.824}, "sites": [["La", "2b", "1/3", "2/3", 0], ["La", "6c", 0.1967, 0.8033, 0.466], ["Fe", "2a", 0, 0, 0.2824], ["O", "2b", "1/3", "2/3", 0.3449], ["S", "6c", 0.1198, 0.8802, 0.0683], ["S", "6c", 0.4698, 0.5302, 0.7458]], "relaxed_in": "r²SCAN", "starting_structure": "a guess, made by putting other elements into a known structure and scaling its cell"}, "values": {"sites": {"La1": {"Vzz_1e21_V_per_m2": -22.4, "asymmetry": 0.01, "Vzz_axis": "along c (towards a neighbouring O)", "isotope": "139La", "quadrupole_coupling_size_MHz": 112, "highest_NQR_line_MHz": 23.9}, "La2": {"Vzz_1e21_V_per_m2": -14.2, "asymmetry": 0.38, "isotope": "139La", "quadrupole_coupling_size_MHz": 70.6, "highest_NQR_line_MHz": 14.9}, "Fe": {"Vzz_1e21_V_per_m2": 15.4, "asymmetry": 0.02}, "O": {"Vzz_1e21_V_per_m2": 0.78, "asymmetry": 0.18, "isotope": "17O", "quadrupole_coupling_size_MHz": 0.484, "highest_NQR_line_MHz": 0.144}, "S1": {"Vzz_1e21_V_per_m2": -5.15, "asymmetry": 0.41, "isotope": "33S", "quadrupole_coupling_size_MHz": 8.64, "highest_NQR_line_MHz": 4.44}, "S2": {"Vzz_1e21_V_per_m2": -1.68, "asymmetry": 0.42, "isotope": "33S", "quadrupole_coupling_size_MHz": 2.81, "highest_NQR_line_MHz": 1.45}}}, "ground_state": {"method": "r²SCAN", "program": "dft", "energy_above_hull_meV_per_atom": 32, "magnetic_order": "ferromagnetic", "kind_of_order_is_decided_in_this_method": false}, "notes_on_the_results": {"notes": ["The gradients are those of the magnetic state, whose order, uneven filling of the orbitals or slight distortion can give a site a gradient or an asymmetry that the structure's symmetry forbids. Where it makes a site's atoms differ, the largest is given. Vzz runs from −13.9 to +15.4 at Fe, from −5.15 to −4.47 at S1 and from −1.68 to +1.59 at S2. An NQR line leaves out the hyperfine field of that order, which would split it.", "The remaining notes are on the crystal's structure and ground state.", "Another structure of this formula, one built by analogy with a form of Nd₄FeOS₆, in space group P3m1, lies 5 meV per atom below the crystal.", "The magnetic order is undecided, since an order that lay near or below parallel spins in rougher runs has no final run on this structure.", "A distortion to a lower symmetry strains the crystal by up to 1.0% and shifts atoms by up to 0.09 Å, which is averaged out in the structure that is given.", "Without a U, the gap in r²SCAN of a compound with moments on an open d shell can be several times too narrow."]}, "run_times": {"this_property": ["r²SCAN single point with electric field gradients (48 atoms, 48 k-points, spin-polarised): 5.1 min on 16 vCPUs (AMD EPYC)."]}}